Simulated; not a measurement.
{"formula": "Ca2MnAl2Si4BO16", "space_group": "P-1", "property": "electric field gradients and quadrupole couplings", "method": {"name": "r²SCAN+U (U = 1.7 eV on Mn)", "program": "dft", "known_error": "In our tests on 74 crystals, none a known magnet or with a U, 83 quadrupole couplings lay typically 10% from the measured ones, but small ones can be far off, and in four salts with nearly degenerate d orbitals Fe's Mössbauer splittings were mostly 1.6 to 3 times too large."}, "notes": ["The gradients are for atoms at rest. Vzz is the tensor's principal value of largest size. A coupling is the size of eQVzz/h, for the isotope's tabulated quadrupole moment Q (Stone, IAEA, INDC(NDS)-0833, 2021). A site's number counts its element's sites in the structure's order.", "The gradients are those of the magnetic state, whose order, uneven filling of the orbitals or slight distortion can give a site a gradient or an asymmetry that the structure's symmetry forbids. Where it makes a site's atoms differ, the largest is given. An NQR line leaves out the hyperfine field of that order, which would split it.", "The remaining notes are on the crystal's structure and ground state.", "In our tests on oxides, the gap in r²SCAN with a U missed measured ones by 0.5 eV on average, and was about as often too wide as too narrow.", "r²SCAN+U can choose the wrong magnetic order, or give one to a crystal that really has none."], "caution": "Some of these results are doubtful; see the notes after them.", "structure": {"cell": {"a": 7.167, "b": 8.994, "c": 9.205, "alpha": 88.15, "beta": 76.69, "gamma": 82}, "sites": [["Ca", "2i", 0.1863, 0.4227, 0.1025], ["Ca", "2i", 0.245, 0.8894, 0.6605], ["Mn", "2i", 0.2277, 0.6132, 0.4135], ["Al", "2i", 0.0519, 0.2417, 0.7999], ["Al", "2i", 0.353, 0.076, 0.9351], ["Si", "2i", 0.2173, 0.2636, 0.4497], ["Si", "2i", 0.2183, 0.9765, 0.2765], ["Si", "2i", 0.3006, 0.507, 0.7489], ["Si", "2i", 0.3587, 0.7318, 0.9826], ["B", "2i", 0.4644, 0.2111, 0.6333], ["O", "2i", 0.0203, 0.9357, 0.2467], ["O", "2i", 0.0619, 0.3111, 0.6041], ["O", "2i", 0.1003, 0.1848, 0.993], ["O", "2i", 0.1225, 0.4276, 0.8501], ["O", "2i", 0.1369, 0.1299, 0.3745], ["O", "2i", 0.2071, 0.6812, 0.1309], ["O", "2i", 0.2273, 0.6342, 0.6405], ["O", "2i", 0.2375, 0.4018, 0.3374], ["O", "2i", 0.2849, 0.8841, 0.9002], ["O", "2i", 0.3276, 0.1423, 0.7444], ["O", "2i", 0.3246, 0.8551, 0.3815], ["O", "2i", 0.3794, 0.0032, 0.1273], ["O", "2i", 0.3924, 0.5844, 0.8712], ["O", "2i", 0.4255, 0.1881, 0.4848], ["O", "2i", 0.4338, 0.2558, 0.9819], ["O", "2i", 0.4631, 0.3747, 0.6583]], "relaxed_in": "r²SCAN+U (U = 1.7 eV on Mn)", "starting_structure": "a calculated one from the Materials Project"}, "values": {"sites": {"Ca1": {"Vzz_1e21_V_per_m2": 5.41, "asymmetry": 0.54, "isotope": "43Ca", "quadrupole_coupling_size_MHz": 5.34, "highest_NQR_line_MHz": 1.11}, "Ca2": {"Vzz_1e21_V_per_m2": -4.32, "asymmetry": 0.36, "isotope": "43Ca", "quadrupole_coupling_size_MHz": 4.26, "highest_NQR_line_MHz": 0.902}, "Mn": {"Vzz_1e21_V_per_m2": 4.42, "asymmetry": 0.51, "isotope": "55Mn", "quadrupole_coupling_size_MHz": 35.3, "highest_NQR_line_MHz": 10.1}, "Al1": {"Vzz_1e21_V_per_m2": -0.89, "asymmetry": 0.67, "Vzz_axis": "at 18° to its shortest bond (to O)", "isotope": "27Al", "quadrupole_coupling_size_MHz": 3.16, "highest_NQR_line_MHz": 0.884}, "Al2": {"Vzz_1e21_V_per_m2": 0.55, "asymmetry": 0.98, "isotope": "27Al", "quadrupole_coupling_size_MHz": 1.96, "highest_NQR_line_MHz": 0.521}, "Si1": {"Vzz_1e21_V_per_m2": -2.65, "asymmetry": 0.65}, "Si2": {"Vzz_1e21_V_per_m2": -2.56, "asymmetry": 0.69}, "Si3": {"Vzz_1e21_V_per_m2": -2.51, "asymmetry": 0.27}, "Si4": {"Vzz_1e21_V_per_m2": 2.87, "asymmetry": 0.32}, "B": {"Vzz_1e21_V_per_m2": -0.6, "asymmetry": 0.77, "isotope": "11B", "quadrupole_coupling_size_MHz": 0.591, "highest_NQR_line_MHz": 0.324}, "O1": {"Vzz_1e21_V_per_m2": 5.91, "asymmetry": 0.17, "isotope": "17O", "quadrupole_coupling_size_MHz": 3.66, "highest_NQR_line_MHz": 1.09}, "O2": {"Vzz_1e21_V_per_m2": -5.86, "asymmetry": 0.79, "isotope": "17O", "quadrupole_coupling_size_MHz": 3.63, "highest_NQR_line_MHz": 0.994}, "O3": {"Vzz_1e21_V_per_m2": 21.0, "asymmetry": 0.1, "isotope": "17O", "quadrupole_coupling_size_MHz": 13.0, "highest_NQR_line_MHz": 3.89}, "O4": {"Vzz_1e21_V_per_m2": 4.92, "asymmetry": 0.49, "isotope": "17O", "quadrupole_coupling_size_MHz": 3.04, "highest_NQR_line_MHz": 0.875}, "O5": {"Vzz_1e21_V_per_m2": 7.34, "asymmetry": 0.35, "isotope": "17O", "quadrupole_coupling_size_MHz": 4.55, "highest_NQR_line_MHz": 1.33}, "O6": {"Vzz_1e21_V_per_m2": 5.67, "asymmetry": 0.47, "isotope": "17O", "quadrupole_coupling_size_MHz": 3.51, "highest_NQR_line_MHz": 1.01}, "O7": {"Vzz_1e21_V_per_m2": 5.07, "asymmetry": 0.52, "isotope": "17O", "quadrupole_coupling_size_MHz": 3.14, "highest_NQR_line_MHz": 0.898}, "O8": {"Vzz_1e21_V_per_m2": 4.58, "asymmetry": 0.82, "isotope": "17O", "quadrupole_coupling_size_MHz": 2.83, "highest_NQR_line_MHz": 0.772}, "O9": {"Vzz_1e21_V_per_m2": 5.84, "asymmetry": 0.3, "isotope": "17O", "quadrupole_coupling_size_MHz": 3.62, "highest_NQR_line_MHz": 1.07}, "O10": {"Vzz_1e21_V_per_m2": 6.63, "asymmetry": 0.66, "isotope": "17O", "quadrupole_coupling_size_MHz": 4.1, "highest_NQR_line_MHz": 1.15}, "O11": {"Vzz_1e21_V_per_m2": 8.35, "asymmetry": 0.51, "isotope": "17O", "quadrupole_coupling_size_MHz": 5.17, "highest_NQR_line_MHz": 1.48}, "O12": {"Vzz_1e21_V_per_m2": 6.56, "asymmetry": 0.87, "isotope": "17O", "quadrupole_coupling_size_MHz": 4.06, "highest_NQR_line_MHz": 1.1}, "O13": {"Vzz_1e21_V_per_m2": 8.45, "asymmetry": 0.3, "isotope": "17O", "quadrupole_coupling_size_MHz": 5.23, "highest_NQR_line_MHz": 1.54}, "O14": {"Vzz_1e21_V_per_m2": 7.92, "asymmetry": 0.88, "isotope": "17O", "quadrupole_coupling_size_MHz": 4.9, "highest_NQR_line_MHz": 1.32}, "O15": {"Vzz_1e21_V_per_m2": 6.28, "asymmetry": 0.45, "isotope": "17O", "quadrupole_coupling_size_MHz": 3.89, "highest_NQR_line_MHz": 1.13}, "O16": {"Vzz_1e21_V_per_m2": 9.12, "asymmetry": 0.77, "isotope": "17O", "quadrupole_coupling_size_MHz": 5.65, "highest_NQR_line_MHz": 1.55}}}, "ground_state": {"method": "r²SCAN+U", "program": "dft", "energy_above_hull_meV_per_atom": 77, "magnetic_order": "antiferromagnetic"}, "notes_on_the_results": {"notes": ["By Löwdin's projections, Al1's p orbital along the axis of Vzz holds 0.44 electrons, and the two across it 0.41 each on average; Al2's p orbital along the axis of Vzz holds 0.40 electrons, and the two across it 0.42 each on average. These counts move charge from anions to cations, so they compare only between sites with like neighbours, and to about 0.03 electron. In our tests an imbalance of under 0.2 electron followed the gradient poorly.", "Where the asymmetry is near 1, Vzz's sign and axis say little.", "The remaining notes are on the crystal's structure and ground state.", "The electrons with a U may settle in several states, and this is the lowest that a search found in this cell."]}, "run_times": {"this_property": ["r²SCAN+U single point with electric field gradients (104 atoms, 40 k-points, spin-polarised): 20 min on 16 vCPUs (Intel Xeon).", "r²SCAN+U single point (104 atoms, 40 k-points, spin-polarised): 6.5 min on 32 vCPUs (Intel Xeon).", "Together these used 8.7 vCPU-hours."]}}